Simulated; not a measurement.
{"material": "amorphous Al₀.₇Lu₀.₃O₀.₉₁N₀.₃₉ on GaN", "family": "amorphous insulators on GaN and silicon carbide", "design": {"channel": "GaN", "host": "Al", "guest": "Lu", "share": 0.3, "nitrogen": 0.3}, "what": "one periodic stack of amorphous Al₀.₇Lu₀.₃O₀.₉₁N₀.₃₉ and GaN(0001), with two interfaces", "formula": "Al37Ga120Lu16H18N143O54", "method": "Quenched from the melt with the learned potential PET-MAD, and partly relaxed in r²SCAN with the channel's inner planes held. The barriers use this stack's line-up, HSE06 edges for the channel, and dielectric-dependent PBE0 edges for the vibrating glass. The channel is two mirrored halves, whose backs are capped with hydrogen and face each other across a gap.", "check_against_measurements": {"summary": "Barriers for holes were compared with 18 photoemission values from three groups, mostly of simple oxides on GaN. A change of insulator within one group's values was 0.63 eV off, against 1.03 eV for predicting no change, but among the metal oxides alone it was hardly better than predicting no change. Barriers for electrons failed the same check (1.6 eV off, no better than no change), and oxynitrides, the interface's own dipole and the other properties are unchecked.", "properties": {"barrier for holes": {"bar": "missed, with an error in a change of 0.63 eV, where 0.5 was allowed and predicting no change gives 1.03", "least_change_taken_as_resolved": "0.65 eV"}}, "failed": {"barrier for electrons": "an error in a change of 1.63 eV, against a bar of 0.50 and 1.60 for predicting no change"}}, "known_limit": "Against 12 measured cases on GaN and SiC, ten of this method's conduction edges were within about 0.8 eV, as often high as low. MgO's was about 3 eV too low, and that of an oxide of Al and Ti 1.5 eV too high. So a change in the barrier for electrons between insulators was no better than predicting none.", "caveats": ["By our own rule, a cell is partly crystallised if its cations' strongest Bragg peak is over half a perfect crystal's. Glassy ones have 0.15 to 0.4 of it, and some lie between.", "The hybrid's gaps of these glasses can miss those of real films by about 2 eV either way. Silica's is 9.9 eV against a measured 8.9 (Afanas'ev and Stesmans, 2000), and MgO's barriers on GaN are 2.3 eV for holes and 0.1 for electrons, against a measured 1.2 and 2.8 (Supardan and colleagues, 2019)."], "against_photoemission": "This very pair wasn't compared. In the check's Al₂O₃ on GaN, the insulator's conduction edge over the channel's valence edge is 0.13 eV above the median of 3 series of measurements (whose values span 0.8 eV), and the barrier for holes is within 0.1 eV of the median of 2 series of measurements (whose values span 0.8 eV). Nitrogen moves the valence edge, and this design may miss by another amount.", "quench_ps": 13.8, "partly_crystallised": false, "strongest_bragg_peak_of_the_cations": 0.243, "barriers_ev": {"electrons": 1.744, "holes": 0.025}, "r2scan_gap_at_one_k_point_ev": 1.233, "largest_force_left_ev_angstrom": 0.117, "structure_from_learned_potential": {"lattice_angstrom": [[9.567, 5.524, 0.0], [-9.567, 5.524, 0.0], [0.0, 0.0, 45.807]], "sites_fractional": [["Ga", 0.0077, 0.5031, 0.6117], ["Ga", 0.1732, 0.8419, 0.6142], ["Ga", 0.0037, 0.0048, 0.612], ["Ga", 0.1732, 0.3379, 0.6088], ["Ga", 0.3384, 0.6664, 0.615], ["Ga", 0.3407, 0.1729, 0.6095], ["Ga", 0.5042, 0.5036, 0.6103], ["Ga", 0.6719, 0.8339, 0.6141], ["Ga", 0.5065, 0.0002, 0.6152], ["Ga", 0.6703, 0.3374, 0.6105], ["Ga", 0.8393, 0.6716, 0.6126], ["Ga", 0.8351, 0.1662, 0.6098], ["N", 0.174, 0.6741, 0.6001], ["N", 0.3423, 0.0039, 0.5994], ["N", 0.1713, 0.1688, 0.5973], ["N", 0.3387, 0.5048, 0.5972], ["N", 0.5043, 0.8341, 0.5997], ["N", 0.5047, 0.3381, 0.5968], ["N", 0.6727, 0.6696, 0.5983], ["N", 0.8352, 0.9985, 0.5975], ["N", 0.6674, 0.1675, 0.5991], ["N", 0.8406, 0.5049, 0.5989], ["N", 0.0067, 0.838, 0.599], ["N", 0.0016, 0.335, 0.5973], ["Ga", 0.1684, 0.6684, 0.5566], ["Ga", 0.3349, 0.9996, 0.5562], ["Ga", 0.1666, 0.1663, 0.5549], ["Ga", 0.3343, 0.5016, 0.5551], ["Ga", 0.5005, 0.8332, 0.5568], ["Ga", 0.5004, 0.3341, 0.5547], ["Ga", 0.6679, 0.6679, 0.5557], ["Ga", 0.833, 0.9986, 0.5554], ["Ga", 0.6657, 0.1657, 0.5558], ["Ga", 0.8346, 0.5012, 0.5558], ["Ga", 0.0013, 0.834, 0.5561], ["Ga", 0.9997, 0.3337, 0.5549], ["N", 0.0, 0.5, 0.5419], ["N", 0.1667, 0.8333, 0.5419], ["N", 0.0, 0.0, 0.5419], ["N", 0.1667, 0.3333, 0.5419], ["N", 0.3333, 0.6667, 0.5419], ["N", 0.3333, 0.1667, 0.5419], ["N", 0.5, 0.5, 0.5419], ["N", 0.6667, 0.8333, 0.5419], ["N", 0.5, 0.0, 0.5419], ["N", 0.6667, 0.3333, 0.5419], ["N", 0.8333, 0.6667, 0.5419], ["N", 0.8333, 0.1667, 0.5419], ["Ga", 0.0, 0.5, 0.4991], ["Ga", 0.1667, 0.8333, 0.4991], ["Ga", 0.0, 0.0, 0.4991], ["Ga", 0.1667, 0.3333, 0.4991], ["Ga", 0.3333, 0.6667, 0.4991], ["Ga", 0.3333, 0.1667, 0.4991], ["Ga", 0.5, 0.5, 0.4991], ["Ga", 0.6667, 0.8333, 0.4991], ["Ga", 0.5, 0.0, 0.4991], ["Ga", 0.6667, 0.3333, 0.4991], ["Ga", 0.8333, 0.6667, 0.4991], ["Ga", 0.8333, 0.1667, 0.4991], ["N", 0.1667, 0.6667, 0.4852], ["N", 0.3333, 1.0, 0.4852], ["N", 0.1667, 0.1667, 0.4852], ["N", 0.3333, 0.5, 0.4852], ["N", 0.5, 0.8333, 0.4852], ["N", 0.5, 0.3333, 0.4852], ["N", 0.6667, 0.6667, 0.4852], ["N", 0.8333, 1.0, 0.4852], ["N", 0.6667, 0.1667, 0.4852], ["N", 0.8333, 0.5, 0.4852], ["N", 0.0, 0.8333, 0.4852], ["N", 1.0, 0.3333, 0.4852], ["Ga", 0.1667, 0.6667, 0.4424], ["Ga", 0.3333, 1.0, 0.4424], ["Ga", 0.1667, 0.1667, 0.4424], ["Ga", 0.3333, 0.5, 0.4424], ["Ga", 0.5, 0.8333, 0.4424], ["Ga", 0.5, 0.3333, 0.4424], ["Ga", 0.6667, 0.6667, 0.4424], ["Ga", 0.8333, 1.0, 0.4424], ["Ga", 0.6667, 0.1667, 0.4424], ["Ga", 0.8333, 0.5, 0.4424], ["Ga", 0.0, 0.8333, 0.4424], ["Ga", 1.0, 0.3333, 0.4424], ["N", 0.0, 0.5, 0.4285], ["N", 0.1667, 0.8333, 0.4285], ["N", 0.0, 0.0, 0.4285], ["N", 0.1667, 0.3333, 0.4285], ["N", 0.3333, 0.6667, 0.4285], ["N", 0.3333, 0.1667, 0.4285], ["N", 0.5, 0.5, 0.4285], ["N", 0.6667, 0.8333, 0.4285], ["N", 0.5, 0.0, 0.4285], ["N", 0.6667, 0.3333, 0.4285], ["N", 0.8333, 0.6667, 0.4285], ["N", 0.8333, 0.1667, 0.4285], ["Ga", 0.0, 0.5, 0.3857], ["Ga", 0.1667, 0.8333, 0.3857], ["Ga", 0.0, 0.0, 0.3857], ["Ga", 0.1667, 0.3333, 0.3857], ["Ga", 0.3333, 0.6667, 0.3857], ["Ga", 0.3333, 0.1667, 0.3857], ["Ga", 0.5, 0.5, 0.3857], ["Ga", 0.6667, 0.8333, 0.3857], ["Ga", 0.5, 0.0, 0.3857], ["Ga", 0.6667, 0.3333, 0.3857], ["Ga", 0.8333, 0.6667, 0.3857], ["Ga", 0.8333, 0.1667, 0.3857], ["N", 0.1667, 0.6667, 0.3718], ["N", 0.3333, 1.0, 0.3718], ["N", 0.1667, 0.1667, 0.3718], ["N", 0.3333, 0.5, 0.3718], ["N", 0.5, 0.8333, 0.3718], ["N", 0.5, 0.3333, 0.3718], ["N", 0.6667, 0.6667, 0.3718], ["N", 0.8333, 1.0, 0.3718], ["N", 0.6667, 0.1667, 0.3718], ["N", 0.8333, 0.5, 0.3718], ["N", 0.0, 0.8333, 0.3718], ["N", 1.0, 0.3333, 0.3718], ["H", 0.3333, 1.0, 0.3495], ["H", 0.1667, 0.1667, 0.3495], ["H", 0.3333, 0.5, 0.3495], ["H", 0.5, 0.8333, 0.3495], ["H", 0.6667, 0.6667, 0.3495], ["H", 0.6667, 0.1667, 0.3495], ["H", 0.8333, 0.5, 0.3495], ["H", 0.0, 0.8333, 0.3495], ["H", 1.0, 0.3333, 0.3495], ["Ga", 0.9972, 0.5042, 0.9989], ["Ga", 0.1633, 0.8334, 0.0006], ["Ga", 0.9906, 0.9936, 0.9984], ["Ga", 0.1673, 0.3405, 0.9973], ["Ga", 0.3278, 0.6672, 0.0011], ["Ga", 0.3301, 0.1655, 0.0082], ["Ga", 0.496, 0.4983, 0.0015], ["Ga", 0.6596, 0.8298, 0.9986], ["Ga", 0.5061, 1.0, 0.0012], ["Ga", 0.6676, 0.3319, 0.0018], ["Ga", 0.8242, 0.6602, 0.9979], ["Ga", 0.8391, 0.1684, 0.9997], ["N", 0.1657, 0.6705, 0.015], ["N", 0.3341, 0.9996, 0.0138], ["N", 0.1609, 0.1655, 0.0119], ["N", 0.3298, 0.4999, 0.0146], ["N", 0.496, 0.8305, 0.0147], ["N", 0.4982, 0.3319, 0.0146], ["N", 0.663, 0.6632, 0.0143], ["N", 0.8288, 0.9969, 0.0138], ["N", 0.6708, 0.1669, 0.0145], ["N", 0.8304, 0.5005, 0.0146], ["N", 0.9943, 0.831, 0.0131], ["N", 0.002, 0.3376, 0.0136], ["Ga", 0.1666, 0.6666, 0.057], ["Ga", 0.3335, 0.9976, 0.0576], ["Ga", 0.163, 0.1667, 0.0568], ["Ga", 0.3323, 0.4998, 0.0568], ["Ga", 0.5001, 0.8323, 0.0569], ["Ga", 0.5021, 0.3355, 0.0579], ["Ga", 0.6673, 0.667, 0.0565], ["Ga", 0.8321, 0.9993, 0.0562], ["Ga", 0.6683, 0.1668, 0.0569], ["Ga", 0.8343, 0.5013, 0.0567], ["Ga", 0.9984, 0.8325, 0.056], ["Ga", 0.0003, 0.3344, 0.056], ["N", 0.0, 0.5, 0.0707], ["N", 0.1667, 0.8333, 0.0707], ["N", 0.0, 0.0, 0.0707], ["N", 0.1667, 0.3333, 0.0707], ["N", 0.3333, 0.6667, 0.0707], ["N", 0.3333, 0.1667, 0.0707], ["N", 0.5, 0.5, 0.0707], ["N", 0.6667, 0.8333, 0.0707], ["N", 0.5, 0.0, 0.0707], ["N", 0.6667, 0.3333, 0.0707], ["N", 0.8333, 0.6667, 0.0707], ["N", 0.8333, 0.1667, 0.0707], ["Ga", 0.0, 0.5, 0.1134], ["Ga", 0.1667, 0.8333, 0.1134], ["Ga", 0.0, 0.0, 0.1134], ["Ga", 0.1667, 0.3333, 0.1134], ["Ga", 0.3333, 0.6667, 0.1134], ["Ga", 0.3333, 0.1667, 0.1134], ["Ga", 0.5, 0.5, 0.1134], ["Ga", 0.6667, 0.8333, 0.1134], ["Ga", 0.5, 0.0, 0.1134], ["Ga", 0.6667, 0.3333, 0.1134], ["Ga", 0.8333, 0.6667, 0.1134], ["Ga", 0.8333, 0.1667, 0.1134], ["N", 0.1667, 0.6667, 0.1274], ["N", 0.3333, 1.0, 0.1274], ["N", 0.1667, 0.1667, 0.1274], ["N", 0.3333, 0.5, 0.1274], ["N", 0.5, 0.8333, 0.1274], ["N", 0.5, 0.3333, 0.1274], ["N", 0.6667, 0.6667, 0.1274], ["N", 0.8333, 1.0, 0.1274], ["N", 0.6667, 0.1667, 0.1274], ["N", 0.8333, 0.5, 0.1274], ["N", 0.0, 0.8333, 0.1274], ["N", 1.0, 0.3333, 0.1274], ["Ga", 0.1667, 0.6667, 0.1701], ["Ga", 0.3333, 1.0, 0.1701], ["Ga", 0.1667, 0.1667, 0.1701], ["Ga", 0.3333, 0.5, 0.1701], ["Ga", 0.5, 0.8333, 0.1701], ["Ga", 0.5, 0.3333, 0.1701], ["Ga", 0.6667, 0.6667, 0.1701], ["Ga", 0.8333, 1.0, 0.1701], ["Ga", 0.6667, 0.1667, 0.1701], ["Ga", 0.8333, 0.5, 0.1701], ["Ga", 0.0, 0.8333, 0.1701], ["Ga", 1.0, 0.3333, 0.1701], ["N", 0.0, 0.5, 0.1841], ["N", 0.1667, 0.8333, 0.1841], ["N", 0.0, 0.0, 0.1841], ["N", 0.1667, 0.3333, 0.1841], ["N", 0.3333, 0.6667, 0.1841], ["N", 0.3333, 0.1667, 0.1841], ["N", 0.5, 0.5, 0.1841], ["N", 0.6667, 0.8333, 0.1841], ["N", 0.5, 0.0, 0.1841], ["N", 0.6667, 0.3333, 0.1841], ["N", 0.8333, 0.6667, 0.1841], ["N", 0.8333, 0.1667, 0.1841], ["Ga", 0.0, 0.5, 0.2268], ["Ga", 0.1667, 0.8333, 0.2268], ["Ga", 0.0, 0.0, 0.2268], ["Ga", 0.1667, 0.3333, 0.2268], ["Ga", 0.3333, 0.6667, 0.2268], ["Ga", 0.3333, 0.1667, 0.2268], ["Ga", 0.5, 0.5, 0.2268], ["Ga", 0.6667, 0.8333, 0.2268], ["Ga", 0.5, 0.0, 0.2268], ["Ga", 0.6667, 0.3333, 0.2268], ["Ga", 0.8333, 0.6667, 0.2268], ["Ga", 0.8333, 0.1667, 0.2268], ["N", 0.1667, 0.6667, 0.2408], ["N", 0.3333, 1.0, 0.2408], ["N", 0.1667, 0.1667, 0.2408], ["N", 0.3333, 0.5, 0.2408], ["N", 0.5, 0.8333, 0.2408], ["N", 0.5, 0.3333, 0.2408], ["N", 0.6667, 0.6667, 0.2408], ["N", 0.8333, 1.0, 0.2408], ["N", 0.6667, 0.1667, 0.2408], ["N", 0.8333, 0.5, 0.2408], ["N", 0.0, 0.8333, 0.2408], ["N", 1.0, 0.3333, 0.2408], ["H", 0.3333, 1.0, 0.263], ["H", 0.1667, 0.1667, 0.263], ["H", 0.3333, 0.5, 0.263], ["H", 0.5, 0.8333, 0.263], ["H", 0.6667, 0.6667, 0.263], ["H", 0.6667, 0.1667, 0.263], ["H", 0.8333, 0.5, 0.263], ["H", 0.0, 0.8333, 0.263], ["H", 1.0, 0.3333, 0.263], ["O", 0.5247, 0.9799, 0.657], ["O", 0.4256, 0.7187, 0.7787], ["O", 0.5032, 0.6137, 0.7057], ["O", 0.4668, 0.4872, 0.9613], ["Al", 0.7673, 0.0494, 0.8233], ["O", 0.8531, 0.6872, 0.6537], ["O", 0.3395, 0.2657, 0.9111], ["O", 0.2808, 0.8828, 0.8407], ["N", 0.9638, 0.3629, 0.7479], ["N", 0.0555, 0.1833, 0.9037], ["N", 0.5021, 0.1174, 0.9083], ["Lu", 0.2874, 0.0636, 0.8219], ["Al", 0.2015, 0.1943, 0.8837], ["O", 0.9835, 0.7086, 0.9082], ["Al", 0.0845, 0.0319, 0.7759], ["N", 0.0136, 0.0182, 0.6543], ["Al", 0.4963, 0.2697, 0.8959], ["Al", 0.8763, 0.2476, 0.7146], ["N", 0.4441, 0.2179, 0.8555], ["Al", 0.806, 0.8206, 0.9439], ["O", 0.0238, 0.3022, 0.692], ["Al", 0.5032, 0.3442, 0.6655], ["Lu", 0.1083, 0.801, 0.8717], ["O", 0.654, 0.5117, 0.7509], ["Al", 0.9187, 0.1762, 0.8819], ["N", 0.5814, 0.2388, 0.7577], ["O", 0.9331, 0.5714, 0.859], ["O", 0.1807, 0.6899, 0.7531], ["O", 0.8757, 0.7788, 0.8504], ["O", 0.0623, 0.003, 0.8131], ["O", 0.7439, 0.2851, 0.7037], ["O", 0.5033, 0.4988, 0.6515], ["O", 0.1526, 0.3348, 0.6486], ["O", 0.62, 0.0786, 0.8268], ["O", 0.962, 0.989, 0.9568], ["N", 0.0167, 0.543, 0.9592], ["O", 0.6186, 0.0133, 0.7694], ["Al", 0.9613, 0.4645, 0.8874], ["Al", 0.2293, 0.8728, 0.7526], ["Lu", 0.691, 0.1722, 0.9353], ["Lu", 0.6828, 0.6748, 0.8192], ["Al", 0.6011, 0.8509, 0.778], ["O", 0.7716, 0.8162, 0.9053], ["O", 0.1308, 0.5328, 0.9044], ["Al", 0.9716, 0.9614, 0.8467], ["N", 0.644, 0.8001, 0.9583], ["O", 0.8654, 0.1743, 0.9593], ["N", 0.7557, 0.052, 0.7081], ["N", 0.3353, 0.6409, 0.6564], ["Al", 0.0117, 0.6969, 0.9458], ["Lu", 0.2618, 0.7262, 0.8041], ["O", 0.2683, 0.3271, 0.8543], ["O", 0.544, 0.8483, 0.8756], ["O", 0.2699, 0.1697, 0.7774], ["O", 0.521, 0.0044, 0.9615], ["Lu", 0.4854, 0.0132, 0.8663], ["Al", 0.0414, 0.5453, 0.7322], ["Al", 0.885, 0.5438, 0.8203], ["Al", 0.3328, 0.3907, 0.9344], ["Al", 0.0099, 0.2383, 0.7691], ["Al", 0.5065, 0.6513, 0.6682], ["Al", 0.6172, 0.3954, 0.7832], ["N", 0.6768, 0.8234, 0.6568], ["O", 0.1744, 0.5799, 0.704], ["O", 0.323, 0.652, 0.9592], ["Al", 0.523, 0.4902, 0.7249], ["N", 0.8296, 0.6612, 0.9551], ["N", 0.7546, 0.3765, 0.802], ["O", 0.8337, 0.1364, 0.6501], ["Al", 0.6948, 0.3806, 0.7282], ["O", 0.6873, 0.8688, 0.8111], ["O", 0.6578, 0.3602, 0.6499], ["N", 0.0777, 0.8944, 0.752], ["O", 0.7579, 0.0854, 0.9014], ["N", 0.8784, 0.8546, 0.7083], ["Al", 0.3262, 0.3592, 0.782], ["Al", 0.0474, 0.987, 0.7221], ["Al", 0.1914, 0.0445, 0.6656], ["O", 0.8279, 0.391, 0.9134], ["O", 0.6676, 0.3281, 0.962], ["Al", 0.4533, 0.3826, 0.843], ["O", 0.8389, 0.6502, 0.798], ["Lu", 0.8591, 0.7089, 0.7481], ["O", 0.1618, 0.8516, 0.9596], ["Lu", 0.7682, 0.6348, 0.8864], ["N", 0.8554, 0.0289, 0.8553], ["O", 0.4563, 0.829, 0.715], ["Al", 0.6663, 0.1727, 0.792], ["O", 0.3444, 0.9837, 0.7238], ["O", 0.0156, 0.5011, 0.6528], ["O", 0.0353, 0.539, 0.8056], ["O", 0.2921, 0.8268, 0.8957], ["O", 0.3491, 0.1906, 0.6509], ["N", 0.1677, 0.3585, 0.7895], ["Lu", 0.3428, 0.6651, 0.8839], ["Lu", 0.1335, 0.3952, 0.8333], ["Al", 0.8526, 0.8381, 0.6693], ["N", 0.4919, 0.4308, 0.8034], ["Al", 0.913, 0.3802, 0.7866], ["O", 0.6278, 0.4423, 0.9096], ["Al", 0.7192, 0.9226, 0.8858], ["O", 0.3669, 0.4114, 0.7446], ["N", 0.9859, 0.0812, 0.7492], ["Al", 0.4825, 0.6516, 0.9478], ["Lu", 0.3287, 0.8165, 0.68], ["O", 0.593, 0.5498, 0.8565], ["N", 0.8843, 0.5544, 0.7213], ["Lu", 0.3531, 0.6334, 0.7361], ["O", 0.3069, 0.9306, 0.7868], ["Al", 0.1478, 0.5094, 0.9432], ["Al", 0.0051, 0.1831, 0.6639], ["Lu", 0.3691, 0.1877, 0.7342], ["Al", 0.1505, 0.4768, 0.6708], ["N", 0.5336, 0.3546, 0.7045], ["Al", 0.7535, 0.4678, 0.9382], ["O", 0.7022, 0.8085, 0.7547], ["O", 0.2016, 0.8919, 0.6552], ["Lu", 0.3536, 0.946, 0.9342], ["O", 0.2715, 0.6078, 0.8412], ["N", 0.1653, 0.3451, 0.9549], ["O", 0.9584, 0.3334, 0.8643], ["O", 0.1951, 0.0985, 0.7017], ["N", 0.8659, 0.1981, 0.7971], ["O", 0.3997, 0.5562, 0.915], ["Al", 0.8061, 0.9471, 0.7304], ["Lu", 0.8451, 0.5019, 0.6743], ["Al", 0.6885, 0.9941, 0.67], ["Al", 0.0095, 0.1683, 0.942], ["Lu", 0.5684, 0.0523, 0.7283], ["O", 0.1344, 0.0178, 0.867]]}, "structure_after_r2scan": {"lattice_angstrom": [[9.567, 5.524, 0.0], [-9.567, 5.524, 0.0], [0.0, 0.0, 45.807]], "sites_fractional": [["Ga", 0.0041, 0.5006, 0.612], ["Ga", 0.1696, 0.8395, 0.6144], ["Ga", 0.9999, 0.0022, 0.6123], ["Ga", 0.1705, 0.3353, 0.6093], ["Ga", 0.3345, 0.6637, 0.6154], ["Ga", 0.3375, 0.1701, 0.6099], ["Ga", 0.5009, 0.5009, 0.6104], ["Ga", 0.668, 0.8315, 0.6143], ["Ga", 0.5033, 0.9974, 0.6155], ["Ga", 0.6668, 0.335, 0.6107], ["Ga", 0.8358, 0.669, 0.6128], ["Ga", 0.8324, 0.164, 0.6101], ["N", 0.1704, 0.6718, 0.6001], ["N", 0.3395, 0.0015, 0.5995], ["N", 0.1685, 0.1663, 0.5974], ["N", 0.3355, 0.5022, 0.5973], ["N", 0.5008, 0.8318, 0.5997], ["N", 0.5014, 0.3355, 0.5968], ["N", 0.6695, 0.6672, 0.5984], ["N", 0.8321, 0.9965, 0.5975], ["N", 0.6648, 0.1655, 0.5992], ["N", 0.8374, 0.5025, 0.5989], ["N", 0.0034, 0.8357, 0.599], ["N", 0.9991, 0.3329, 0.5974], ["Ga", 0.1683, 0.6683, 0.5568], ["Ga", 0.3347, 0.9994, 0.5564], ["Ga", 0.1664, 0.1662, 0.5552], ["Ga", 0.334, 0.5014, 0.5553], ["Ga", 0.5002, 0.833, 0.557], ["Ga", 0.5, 0.334, 0.5548], ["Ga", 0.6676, 0.6677, 0.5559], ["Ga", 0.8328, 0.9984, 0.5556], ["Ga", 0.6654, 0.1654, 0.5561], ["Ga", 0.8345, 0.5011, 0.556], ["Ga", 0.0009, 0.8338, 0.5563], ["Ga", 0.9995, 0.3335, 0.5552], ["N", 0.0, 0.5, 0.5419], ["N", 0.1667, 0.8333, 0.5419], ["N", 0.0, 0.0, 0.5419], ["N", 0.1667, 0.3333, 0.5419], ["N", 0.3333, 0.6667, 0.5419], ["N", 0.3333, 0.1667, 0.5419], ["N", 0.5, 0.5, 0.5419], ["N", 0.6667, 0.8333, 0.5419], ["N", 0.5, 0.0, 0.5419], ["N", 0.6667, 0.3333, 0.5419], ["N", 0.8333, 0.6667, 0.5419], ["N", 0.8333, 0.1667, 0.5419], ["Ga", 0.0, 0.5, 0.4991], ["Ga", 0.1667, 0.8333, 0.4991], ["Ga", 0.0, 0.0, 0.4991], ["Ga", 0.1667, 0.3333, 0.4991], ["Ga", 0.3333, 0.6667, 0.4991], ["Ga", 0.3333, 0.1667, 0.4991], ["Ga", 0.5, 0.5, 0.4991], ["Ga", 0.6667, 0.8333, 0.4991], ["Ga", 0.5, 0.0, 0.4991], ["Ga", 0.6667, 0.3333, 0.4991], ["Ga", 0.8333, 0.6667, 0.4991], ["Ga", 0.8333, 0.1667, 0.4991], ["N", 0.1667, 0.6667, 0.4852], ["N", 0.3333, 1.0, 0.4852], ["N", 0.1667, 0.1667, 0.4852], ["N", 0.3333, 0.5, 0.4852], ["N", 0.5, 0.8333, 0.4852], ["N", 0.5, 0.3333, 0.4852], ["N", 0.6667, 0.6667, 0.4852], ["N", 0.8333, 1.0, 0.4852], ["N", 0.6667, 0.1667, 0.4852], ["N", 0.8333, 0.5, 0.4852], ["N", 0.0, 0.8333, 0.4852], ["N", 1.0, 0.3333, 0.4852], ["Ga", 0.1667, 0.6667, 0.4424], ["Ga", 0.3333, 1.0, 0.4424], ["Ga", 0.1667, 0.1667, 0.4424], ["Ga", 0.3333, 0.5, 0.4424], ["Ga", 0.5, 0.8333, 0.4424], ["Ga", 0.5, 0.3333, 0.4424], ["Ga", 0.6667, 0.6667, 0.4424], ["Ga", 0.8333, 1.0, 0.4424], ["Ga", 0.6667, 0.1667, 0.4424], ["Ga", 0.8333, 0.5, 0.4424], ["Ga", 0.0, 0.8333, 0.4424], ["Ga", 1.0, 0.3333, 0.4424], ["N", 0.0, 0.5, 0.4285], ["N", 0.1667, 0.8333, 0.4285], ["N", 0.0, 0.0, 0.4285], ["N", 0.1667, 0.3333, 0.4285], ["N", 0.3333, 0.6667, 0.4285], ["N", 0.3333, 0.1667, 0.4285], ["N", 0.5, 0.5, 0.4285], ["N", 0.6667, 0.8333, 0.4285], ["N", 0.5, 0.0, 0.4285], ["N", 0.6667, 0.3333, 0.4285], ["N", 0.8333, 0.6667, 0.4285], ["N", 0.8333, 0.1667, 0.4285], ["Ga", 0.0, 0.5, 0.3857], ["Ga", 0.1667, 0.8333, 0.3857], ["Ga", 0.0, 0.0, 0.3857], ["Ga", 0.1667, 0.3333, 0.3857], ["Ga", 0.3333, 0.6667, 0.3857], ["Ga", 0.3333, 0.1667, 0.3857], ["Ga", 0.5, 0.5, 0.3857], ["Ga", 0.6667, 0.8333, 0.3857], ["Ga", 0.5, 0.0, 0.3857], ["Ga", 0.6667, 0.3333, 0.3857], ["Ga", 0.8333, 0.6667, 0.3857], ["Ga", 0.8333, 0.1667, 0.3857], ["N", 0.1667, 0.6667, 0.3718], ["N", 0.3333, 1.0, 0.3718], ["N", 0.1667, 0.1667, 0.3718], ["N", 0.3333, 0.5, 0.3718], ["N", 0.5, 0.8333, 0.3718], ["N", 0.5, 0.3333, 0.3718], ["N", 0.6667, 0.6667, 0.3718], ["N", 0.8333, 1.0, 0.3718], ["N", 0.6667, 0.1667, 0.3718], ["N", 0.8333, 0.5, 0.3718], ["N", 0.0, 0.8333, 0.3718], ["N", 1.0, 0.3333, 0.3718], ["H", 0.3333, 1.0, 0.3495], ["H", 0.1667, 0.1667, 0.3495], ["H", 0.3333, 0.5, 0.3495], ["H", 0.5, 0.8333, 0.3495], ["H", 0.6667, 0.6667, 0.3495], ["H", 0.6667, 0.1667, 0.3495], ["H", 0.8333, 0.5, 0.3495], ["H", 0.0, 0.8333, 0.3495], ["H", 1.0, 0.3333, 0.3495], ["Ga", 0.9985, 0.5043, 0.9989], ["Ga", 0.1628, 0.8328, 0.0002], ["Ga", 0.99, 0.9927, 0.9982], ["Ga", 0.1673, 0.3406, 0.9971], ["Ga", 0.3284, 0.6673, 0.0009], ["Ga", 0.3305, 0.1657, 0.0075], ["Ga", 0.4961, 0.498, 0.001], ["Ga", 0.6598, 0.8292, 0.9983], ["Ga", 0.5064, 1.0, 0.0011], ["Ga", 0.6685, 0.332, 0.0017], ["Ga", 0.8244, 0.6591, 0.9978], ["Ga", 0.8393, 0.1683, 0.9996], ["N", 0.167, 0.6714, 0.0151], ["N", 0.3338, 0.9995, 0.0137], ["N", 0.1608, 0.1651, 0.0119], ["N", 0.3305, 0.5001, 0.0145], ["N", 0.4966, 0.8306, 0.0147], ["N", 0.4986, 0.332, 0.0145], ["N", 0.6633, 0.6623, 0.0143], ["N", 0.8288, 0.9965, 0.0138], ["N", 0.6712, 0.1669, 0.0146], ["N", 0.8314, 0.5004, 0.0147], ["N", 0.9944, 0.8307, 0.0131], ["N", 0.0023, 0.3375, 0.0138], ["Ga", 0.1667, 0.6667, 0.0568], ["Ga", 0.3334, 0.9976, 0.0573], ["Ga", 0.1628, 0.1667, 0.0565], ["Ga", 0.3324, 0.5, 0.0566], ["Ga", 0.5, 0.8321, 0.0567], ["Ga", 0.502, 0.3355, 0.0576], ["Ga", 0.6673, 0.6669, 0.0562], ["Ga", 0.8319, 0.9992, 0.056], ["Ga", 0.6684, 0.1668, 0.0568], ["Ga", 0.8344, 0.5015, 0.0565], ["Ga", 0.9982, 0.8324, 0.0559], ["Ga", 0.0003, 0.3345, 0.0559], ["N", 0.0, 0.5, 0.0707], ["N", 0.1667, 0.8333, 0.0707], ["N", 0.0, 0.0, 0.0707], ["N", 0.1667, 0.3333, 0.0707], ["N", 0.3333, 0.6667, 0.0707], ["N", 0.3333, 0.1667, 0.0707], ["N", 0.5, 0.5, 0.0707], ["N", 0.6667, 0.8333, 0.0707], ["N", 0.5, 0.0, 0.0707], ["N", 0.6667, 0.3333, 0.0707], ["N", 0.8333, 0.6667, 0.0707], ["N", 0.8333, 0.1667, 0.0707], ["Ga", 0.0, 0.5, 0.1134], ["Ga", 0.1667, 0.8333, 0.1134], ["Ga", 0.0, 0.0, 0.1134], ["Ga", 0.1667, 0.3333, 0.1134], ["Ga", 0.3333, 0.6667, 0.1134], ["Ga", 0.3333, 0.1667, 0.1134], ["Ga", 0.5, 0.5, 0.1134], ["Ga", 0.6667, 0.8333, 0.1134], ["Ga", 0.5, 0.0, 0.1134], ["Ga", 0.6667, 0.3333, 0.1134], ["Ga", 0.8333, 0.6667, 0.1134], ["Ga", 0.8333, 0.1667, 0.1134], ["N", 0.1667, 0.6667, 0.1274], ["N", 0.3333, 1.0, 0.1274], ["N", 0.1667, 0.1667, 0.1274], ["N", 0.3333, 0.5, 0.1274], ["N", 0.5, 0.8333, 0.1274], ["N", 0.5, 0.3333, 0.1274], ["N", 0.6667, 0.6667, 0.1274], ["N", 0.8333, 1.0, 0.1274], ["N", 0.6667, 0.1667, 0.1274], ["N", 0.8333, 0.5, 0.1274], ["N", 0.0, 0.8333, 0.1274], ["N", 1.0, 0.3333, 0.1274], ["Ga", 0.1667, 0.6667, 0.1701], ["Ga", 0.3333, 1.0, 0.1701], ["Ga", 0.1667, 0.1667, 0.1701], ["Ga", 0.3333, 0.5, 0.1701], ["Ga", 0.5, 0.8333, 0.1701], ["Ga", 0.5, 0.3333, 0.1701], ["Ga", 0.6667, 0.6667, 0.1701], ["Ga", 0.8333, 1.0, 0.1701], ["Ga", 0.6667, 0.1667, 0.1701], ["Ga", 0.8333, 0.5, 0.1701], ["Ga", 0.0, 0.8333, 0.1701], ["Ga", 1.0, 0.3333, 0.1701], ["N", 0.0, 0.5, 0.1841], ["N", 0.1667, 0.8333, 0.1841], ["N", 0.0, 0.0, 0.1841], ["N", 0.1667, 0.3333, 0.1841], ["N", 0.3333, 0.6667, 0.1841], ["N", 0.3333, 0.1667, 0.1841], ["N", 0.5, 0.5, 0.1841], ["N", 0.6667, 0.8333, 0.1841], ["N", 0.5, 0.0, 0.1841], ["N", 0.6667, 0.3333, 0.1841], ["N", 0.8333, 0.6667, 0.1841], ["N", 0.8333, 0.1667, 0.1841], ["Ga", 0.0, 0.5, 0.2268], ["Ga", 0.1667, 0.8333, 0.2268], ["Ga", 0.0, 0.0, 0.2268], ["Ga", 0.1667, 0.3333, 0.2268], ["Ga", 0.3333, 0.6667, 0.2268], ["Ga", 0.3333, 0.1667, 0.2268], ["Ga", 0.5, 0.5, 0.2268], ["Ga", 0.6667, 0.8333, 0.2268], ["Ga", 0.5, 0.0, 0.2268], ["Ga", 0.6667, 0.3333, 0.2268], ["Ga", 0.8333, 0.6667, 0.2268], ["Ga", 0.8333, 0.1667, 0.2268], ["N", 0.1667, 0.6667, 0.2408], ["N", 0.3333, 1.0, 0.2408], ["N", 0.1667, 0.1667, 0.2408], ["N", 0.3333, 0.5, 0.2408], ["N", 0.5, 0.8333, 0.2408], ["N", 0.5, 0.3333, 0.2408], ["N", 0.6667, 0.6667, 0.2408], ["N", 0.8333, 1.0, 0.2408], ["N", 0.6667, 0.1667, 0.2408], ["N", 0.8333, 0.5, 0.2408], ["N", 0.0, 0.8333, 0.2408], ["N", 1.0, 0.3333, 0.2408], ["H", 0.3333, 1.0, 0.263], ["H", 0.1667, 0.1667, 0.263], ["H", 0.3333, 0.5, 0.263], ["H", 0.5, 0.8333, 0.263], ["H", 0.6667, 0.6667, 0.263], ["H", 0.6667, 0.1667, 0.263], ["H", 0.8333, 0.5, 0.263], ["H", 0.0, 0.8333, 0.263], ["H", 1.0, 0.3333, 0.263], ["O", 0.5187, 0.9753, 0.657], ["O", 0.4192, 0.7112, 0.7792], ["O", 0.4975, 0.6092, 0.7054], ["O", 0.4647, 0.4833, 0.961], ["Al", 0.7624, 0.0453, 0.8234], ["O", 0.8471, 0.6834, 0.6537], ["O", 0.3358, 0.2593, 0.9112], ["O", 0.2763, 0.8783, 0.8401], ["N", 0.9565, 0.3574, 0.748], ["N", 0.055, 0.1824, 0.9037], ["N", 0.5014, 0.1152, 0.9084], ["Lu", 0.2857, 0.0605, 0.8207], ["Al", 0.1991, 0.1895, 0.8835], ["O", 0.981, 0.7028, 0.908], ["Al", 0.0785, 0.0274, 0.7758], ["N", 0.0069, 0.0144, 0.6544], ["Al", 0.4925, 0.2655, 0.8955], ["Al", 0.8694, 0.2435, 0.7147], ["N", 0.4375, 0.2109, 0.8557], ["Al", 0.805, 0.8178, 0.9435], ["O", 0.0173, 0.2985, 0.6921], ["Al", 0.497, 0.3413, 0.6656], ["Lu", 0.1064, 0.799, 0.8715], ["O", 0.6463, 0.5047, 0.7508], ["Al", 0.9172, 0.1738, 0.8819], ["N", 0.5753, 0.2322, 0.7575], ["O", 0.9271, 0.5682, 0.8587], ["O", 0.1728, 0.683, 0.7535], ["O", 0.8679, 0.7749, 0.8496], ["O", 0.0604, 0.9992, 0.813], ["O", 0.7383, 0.2819, 0.7034], ["O", 0.4968, 0.4953, 0.6514], ["O", 0.1461, 0.3308, 0.6488], ["O", 0.6146, 0.0738, 0.827], ["O", 0.9593, 0.9866, 0.9569], ["N", 0.0202, 0.5433, 0.9595], ["O", 0.6099, 0.006, 0.7698], ["Al", 0.9577, 0.4633, 0.8873], ["Al", 0.2222, 0.8663, 0.7523], ["Lu", 0.6908, 0.1727, 0.9346], ["Lu", 0.6755, 0.669, 0.8185], ["Al", 0.5939, 0.845, 0.7784], ["O", 0.7694, 0.8112, 0.9049], ["O", 0.1281, 0.532, 0.9042], ["Al", 0.9674, 0.9569, 0.8462], ["N", 0.643, 0.7959, 0.9584], ["O", 0.865, 0.1743, 0.9596], ["N", 0.7496, 0.0476, 0.7082], ["N", 0.3291, 0.6375, 0.6566], ["Al", 0.0102, 0.6933, 0.9454], ["Lu", 0.2543, 0.7199, 0.804], ["O", 0.2641, 0.3226, 0.8543], ["O", 0.5428, 0.8459, 0.8757], ["O", 0.2638, 0.1651, 0.7764], ["O", 0.5219, 0.0066, 0.9618], ["Lu", 0.4793, 0.0097, 0.8661], ["Al", 0.0339, 0.5393, 0.7325], ["Al", 0.8779, 0.5382, 0.82], ["Al", 0.3305, 0.3871, 0.9338], ["Al", 0.0024, 0.2325, 0.7692], ["Al", 0.4999, 0.6476, 0.6683], ["Al", 0.6098, 0.3876, 0.783], ["N", 0.6706, 0.8197, 0.6568], ["O", 0.1673, 0.5748, 0.7043], ["O", 0.3239, 0.6506, 0.9593], ["Al", 0.5162, 0.4856, 0.7248], ["N", 0.8279, 0.6582, 0.9552], ["N", 0.7475, 0.3703, 0.802], ["O", 0.8276, 0.1323, 0.6502], ["Al", 0.6874, 0.3751, 0.7282], ["O", 0.6802, 0.864, 0.8115], ["O", 0.6509, 0.3568, 0.6498], ["N", 0.0713, 0.889, 0.752], ["O", 0.7588, 0.0806, 0.9021], ["N", 0.87, 0.849, 0.7084], ["Al", 0.3189, 0.354, 0.7816], ["Al", 0.0391, 0.9811, 0.7224], ["Al", 0.1847, 0.041, 0.6657], ["O", 0.8253, 0.3922, 0.9136], ["O", 0.6675, 0.3283, 0.9622], ["Al", 0.4472, 0.375, 0.8426], ["O", 0.8327, 0.645, 0.7976], ["Lu", 0.8509, 0.7034, 0.7484], ["O", 0.1588, 0.8502, 0.9594], ["Lu", 0.7647, 0.6293, 0.8852], ["N", 0.8537, 0.0271, 0.8552], ["O", 0.4502, 0.8226, 0.7151], ["Al", 0.6611, 0.1677, 0.792], ["O", 0.3352, 0.9745, 0.723], ["O", 0.0097, 0.4977, 0.6529], ["O", 0.0285, 0.5338, 0.8056], ["O", 0.2915, 0.825, 0.8954], ["O", 0.3426, 0.1876, 0.6511], ["N", 0.1597, 0.3502, 0.7898], ["Lu", 0.3408, 0.6624, 0.8831], ["Lu", 0.1283, 0.39, 0.8333], ["Al", 0.8459, 0.834, 0.6695], ["N", 0.4839, 0.4221, 0.803], ["Al", 0.9064, 0.3746, 0.7867], ["O", 0.6212, 0.4395, 0.9094], ["Al", 0.7182, 0.919, 0.8855], ["O", 0.361, 0.4118, 0.7446], ["N", 0.9772, 0.0743, 0.7494], ["Al", 0.4816, 0.6479, 0.9474], ["Lu", 0.3219, 0.8135, 0.681], ["O", 0.5874, 0.5423, 0.8558], ["N", 0.8771, 0.5492, 0.7215], ["Lu", 0.3464, 0.6263, 0.7365], ["O", 0.3042, 0.9256, 0.7859], ["Al", 0.1487, 0.5086, 0.9427], ["Al", 0.9986, 0.1792, 0.6644], ["Lu", 0.363, 0.1809, 0.7341], ["Al", 0.1439, 0.4725, 0.6712], ["N", 0.5272, 0.3505, 0.7044], ["Al", 0.7459, 0.466, 0.9377], ["O", 0.6941, 0.8023, 0.755], ["O", 0.1954, 0.889, 0.6552], ["Lu", 0.3532, 0.9427, 0.934], ["O", 0.2681, 0.6033, 0.8408], ["N", 0.1643, 0.3434, 0.9549], ["O", 0.9533, 0.3303, 0.8648], ["O", 0.1873, 0.0923, 0.7019], ["N", 0.8584, 0.1925, 0.797], ["O", 0.3966, 0.5531, 0.9147], ["Al", 0.7985, 0.9415, 0.7307], ["Lu", 0.8376, 0.4964, 0.675], ["Al", 0.6824, 0.9905, 0.6703], ["Al", 0.0073, 0.1664, 0.9418], ["Lu", 0.5612, 0.046, 0.7288], ["O", 0.1278, 0.0115, 0.8673]]}, "definitions": "The barrier for holes is the channel's valence edge less the insulator's, and that for electrons is the insulator's conduction edge less the channel's. By our own rule, the glass's valence edge passes over one filled level for every 20 anions, which in oxides usually puts it 0.2 to 0.7 eV under the highest, and with nitrogen can put it further. Its conduction edge passes over up to as many empty levels that are spread over fewer than ten atoms.", "run_times": ["r²SCAN and HSE06 on the channel's crystal (4 atoms): 11 s on 16 vCPUs (Intel Xeon).", "melt, quench and vibrations of the glass with PET-MAD, 6 runs (122 atoms): 2,186 to 2,506 s each on 4 vCPUs (AMD EPYC).", "r²SCAN relaxation of the glass in the DFT code, 6 runs (122 atoms): 172 to 627 s each on 16 vCPUs (AMD EPYC, Intel Xeon).", "levels of the glass in the DFT code, once with HSE06 and twice with dielectric-dependent PBE0, 6 runs (122 atoms): 349 to 1,101 s each on 16 vCPUs (AMD EPYC, Intel Xeon).", "melt and quench of the insulator on the channel with PET-MAD, 10 runs (298 atoms): 1,158 to 2,113 s each on 16 vCPUs (AMD EPYC).", "r²SCAN relaxation of the stack in the DFT code, 10 runs (388 atoms): 337 to 1,440 s each on 16 vCPUs (AMD EPYC, Intel Xeon)."]}